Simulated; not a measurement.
{"step": "Si–H + NH₃ → Si–NH₂ + H₂", "site": "a dangling bond on Si, backed by three O", "place": "4.6 Å into the amorphous SiO₂ from interface 1, the Si face, (0001), of 4H-SiC under SiO₂", "stack": "SiO₂ on the polar faces of 4H-SiC", "series": ["a molecule that takes the H off one passivated site (at H189, a dangling bond on Si, backed by three O) in a stack of SiO₂ on the polar faces of 4H-SiC, by the molecule", "the step X–H + NH₃ → X–NH₂ + H₂ (X is the site's own atom), at the dangling bonds in a stack of SiO₂ on the polar faces of 4H-SiC"], "model": "The clean cell has 282 atoms and is 11.1 × 11.1 Å in the plane. It repeats 15 Å of 4H-SiC and 11 Å of amorphous SiO₂, with no vacuum. In the plane the 4H-SiC has r²SCAN's lattice constant (a = 3.078 Å). The film is one small, fully bonded network of about 2.2 g/cm³, which stands in for the glass. Interface 1 has 11 Si–O bonds to the film, with one C adatom on three Si. Interface 2 has eight C–Si and three C–O bonds to the film. The cell is one of 48 networks that were annealed by switching bonds under a model of springs, with eight H atoms on chosen sorts of site. The learned potential PET-MAD relaxed the lowest, and r²SCAN chose among eight for a low energy, a clean gap, a small field in the channel and a usual density. The cell was aged until 47 anneals and pushes with PET-MAD proposed nothing that r²SCAN put 0.01 eV lower. r²SCAN then relaxed its atoms and its period. A real interface has many local structures, and this is only one.", "method": "Plane-wave PAW DFT in our DFT code, with waves that fade out about a cutoff of 510 eV and end at 561, the one k-point (¼, ¼, ¼) and 0.01 eV of Gaussian smearing. A model of springs sketched routes for this step, with its possible partners and the sides from which they meet. A learned potential followed those, and proposed 2 routes. The meta-GGA r²SCAN took a single point at each one's top, and relaxed the ends of each, with all atoms free in a fixed lattice. It ran a climbing-image nudged elastic band of five inner images on 1 of them. The screened hybrid HSE06 then relaxed that route's ends and band again. The values in the double range-separated hybrid HISS are single points on HSE06's structures. The values in r²SCAN+rVV10 and the GGA RPBE are single points on r²SCAN's structures. The periodic images of each stage's fitted dipole are removed by this study's own model of layered dielectrics. Every functional's start, top and end were solved with a search for lower electronic states. This is one step at one site of one model, and another mechanism can be lower. The energies have no vibrations, tunnelling or temperature.", "known_errors": "Against 10 measured activation energies of H₂'s reaction with dangling bonds and of the H's loss, with zero-point terms, HSE06 was 0.35 eV off on average (16% of their size). That missed our marks, but beat predicting no change between like cases. The others' mean misses were: HISS 0.36 eV (17%), r²SCAN 0.39 eV (18%). At the Si and Ge of a channel, its barriers counted from H₂ in the gas were on average 0.33 eV too low (21%), and its energies to free an H atom 0.48 eV too high (18%). Some of the measured barriers count from H₂ dissolved in the oxide, which could move that first error by 0.1 eV (6%) either way. Those are all in Si, SiGe, SiC or SiO₂, and no other material's, passivant's or step's energy was checked. In 162 cases drawn at random, a wider search from another seed found a top over 0.1 eV lower in r²SCAN for 11, by up to 1.05 eV (65% of its barrier). In 124 cases, VASP's r²SCAN barrier on the same structures differed by 0.01 eV on average (0.9%).", "notes": ["In HSE06 and r²SCAN the program warned that an end may lie above its minimum, which would make the barrier from it too low.", "In HSE06 the path passes a well of at least 0.22 eV, so it is more than one step, and only one of its tops was climbed.", "In HSE06 the path dips at least 0.22 eV under its start on that side of the top, so the barrier from that dip is higher.", "In r²SCAN the path dips at least 0.15 eV under its start on that side of the top, so the barrier from that dip is higher."], "conventions": "The reaction energy is the end's less the start's. Each is this route's own local minimum, with the reactants or the products side by side, and their lowest form can lie well under it. Atoms keep their numbers in the clean stack, but for added ones and the site's own H, which follow those, and z runs across the layers. Each near atom is given in one periodic image, so a bond may cross the cell's edge. An IAO charge is an atom's charge in our DFT code's intrinsic atomic orbitals.", "bonds_in_HSE06": {"broken": ["Si188–H283", "N284–H287"], "formed": ["Si188–N284", "H283–H287"]}, "barrier_eV": {"HSE06": 1.95, "HISS": 2.12, "r²SCAN": 1.87, "r²SCAN+rVV10": 1.85, "RPBE": 1.83}, "reverse_barrier_eV": {"HSE06": 2.38, "HISS": 2.56, "r²SCAN": 2.37, "r²SCAN+rVV10": 2.36, "RPBE": 2.33}, "reaction_energy_eV": {"HSE06": -0.43, "HISS": -0.44, "r²SCAN": -0.49, "r²SCAN+rVV10": -0.5, "RPBE": -0.5}, "eV over the neutral passivated site alone and NH₃ in the gas": {"start": {"HSE06": 0.19, "HISS": 0.11, "r²SCAN": 0.0, "r²SCAN+rVV10": -0.24, "RPBE": 0.63}, "top": {"HSE06": 2.14, "HISS": 2.23, "r²SCAN": 1.87, "r²SCAN+rVV10": 1.61, "RPBE": 2.46}, "end": {"HSE06": -0.24, "HISS": -0.32, "r²SCAN": -0.49, "r²SCAN+rVV10": -0.75, "RPBE": 0.13}}, "agreement_of_the_functionals": {"spread_of_the_barrier": "0.29 eV, or 15% of HSE06's barrier", "all_give_the_reaction_energy_one_sign": true}, "paths": {"HSE06": {"distance_along_it_angstrom": [0.0, 2.63, 5.55, 9.44, 12.95, 17.54, 21.08], "uncorrected_energy_eV": [0.0, -0.22, -0.06, 0.06, 0.09, 1.95, -0.43], "lengths_angstrom": {"Si188–H283": [1.45, 1.46, 1.46, 1.45, 1.45, 1.8, 3.61], "Si188–N284": [3.44, 4.04, 3.78, 3.95, 3.27, 1.82, 1.67], "H283–H287": [2.67, 3.09, 3.25, 3.23, 2.73, 1.1, 0.74], "N284–H287": [1.01, 1.01, 1.01, 1.01, 1.01, 1.23, 3.63]}}, "r²SCAN": {"distance_along_it_angstrom": [0.0, 3.06, 7.1, 9.3, 12.46, 15.02, 18.6], "uncorrected_energy_eV": [0.0, -0.15, 0.11, 0.0, 0.87, 1.87, -0.49], "lengths_angstrom": {"Si188–H283": [1.45, 1.46, 1.45, 1.45, 1.46, 1.79, 3.62], "Si188–N284": [3.51, 3.9, 3.75, 3.53, 2.17, 1.83, 1.68], "H283–H287": [2.59, 3.57, 3.29, 2.57, 2.21, 1.11, 0.74], "N284–H287": [1.01, 1.01, 1.01, 1.01, 1.02, 1.23, 3.66]}}}, "hydrogen's_vibrations_in_r²SCAN": {"moving_atoms_with_all_others_held": ["H283", "H287"], "harmonic_modes_per_cm": {"start": [791, 824, 903, 1248, 2350, 3448], "top": ["1301i", 771, 940, 1423, 1624, 1882], "end": [194, 206, 212, 247, 312, 4419]}, "zero_point_energy_to_add_eV": {"barrier": {"H": -0.181, "D": -0.128}, "reverse_barrier": {"H": 0.065, "D": 0.046}, "reaction_energy": {"H": -0.246, "D": -0.174}}}, "rates": {"about": "Estimates as (kT/h) exp(−barrier/kT), with any zero-point term above, and with no entropy or tunnelling. They are for atoms that already lie as at that end, so the supply of a reactant isn't in them. A barrier under 0.15 eV has none, nor has a path with no top between its ends, or an end that is held or that lies over a dip. The isotope ratio is from the harmonic partition functions of the modes above. An error of 0.1 eV is a factor of 18 at 125 °C, and of 6 at 400 °C.", "reverse at 125 °C": {"log10_per_second": {"HSE06": -18.0, "HISS": -20.3, "r²SCAN": -17.9, "r²SCAN+rVV10": -17.8, "RPBE": -17.4}, "spread_in_decades": 2.9, "rate_over_that_with_D_for_every_moving_H": 1.6}, "reverse at 400 °C": {"log10_per_second": {"HSE06": -5.2, "HISS": -6.5, "r²SCAN": -5.1, "r²SCAN+rVV10": -5.0, "RPBE": -4.8}, "spread_in_decades": 1.7, "rate_over_that_with_D_for_every_moving_H": 1.8}}, "electrons_in_HSE06": {"gap of 4H-SiC, eV": 3.13, "start": {"iao_charges": {"H283": -0.13, "N284": -0.88, "H285": 0.29, "H286": 0.29, "H287": 0.29, "Si188": 1.53}, "localised orbitals over the valence edge of 4H-SiC": [{"eV": -0.45, "spin": "both", "filling": 1.0, "largest_shares": {"N284": 0.35}}]}, "top": {"iao_charges": {"H283": -0.29, "N284": -0.83, "H285": 0.33, "H286": 0.33, "H287": 0.26, "Si188": 1.66}, "localised orbitals over the valence edge of 4H-SiC": [{"eV": -0.16, "spin": "both", "filling": 1.0, "largest_shares": {"H283": 0.46, "N284": 0.17, "H287": 0.1, "O274": 0.09}}]}, "end": {"iao_charges": {"H283": -0.01, "N284": -0.99, "H285": 0.31, "H286": 0.32, "H287": 0.01, "Si188": 1.75}, "localised orbitals over the valence edge of 4H-SiC": [{"eV": -0.89, "spin": "both", "filling": 1.0, "largest_shares": {"N284": 0.42}}]}}, "ends_in_HSE06": {"start": [{"atom": "H283", "bonds_angstrom": {"Si188": 1.452}}, {"atom": "N284", "bonds_angstrom": {"H285": 1.009, "H286": 1.01, "H287": 1.01}, "bond_angles_degrees": [106.5, 106.8, 107.8]}, {"atom": "H285", "bonds_angstrom": {"N284": 1.009}}, {"atom": "H286", "bonds_angstrom": {"N284": 1.01}}, {"atom": "H287", "bonds_angstrom": {"N284": 1.01}}, {"atom": "Si188", "bonds_angstrom": {"H283": 1.452, "O274": 1.611, "O276": 1.625, "O224": 1.66}, "bond_angles_degrees": [104.6, 106.9, 108.0, 111.0, 112.9, 113.0]}], "end": [{"atom": "H283", "bonds_angstrom": {"H287": 0.743}}, {"atom": "N284", "bonds_angstrom": {"H286": 1.005, "H285": 1.006, "Si188": 1.674}, "bond_angles_degrees": [112.4, 119.4, 119.9]}, {"atom": "H285", "bonds_angstrom": {"N284": 1.006}}, {"atom": "H286", "bonds_angstrom": {"N284": 1.005}}, {"atom": "H287", "bonds_angstrom": {"H283": 0.743}}, {"atom": "Si188", "bonds_angstrom": {"O274": 1.612, "O276": 1.618, "O224": 1.667, "N284": 1.674}, "bond_angles_degrees": [105.4, 106.0, 106.7, 109.4, 112.1, 116.6]}]}, "near_atoms_in_HSE06_angstrom": {"start": {"H287": [0.37, 1.19, 1.29], "H283": [0.01, 0.56, -1.28], "N284": [0.11, 1.96, 0.68], "Si188": [1.09, -0.3, -1.72], "H286": [0.94, 2.21, 0.17], "H285": [-0.12, 2.75, 1.26], "O259": [-2.34, -0.67, -0.03], "O276": [2.41, -0.08, -0.8], "O274": [0.74, -1.87, -1.56], "O224": [1.51, -0.06, -3.3], "Si212": [-3.12, -0.08, 1.27], "O275": [-2.25, 0.16, 2.62], "O249": [0.28, 0.67, 3.46], "Si193": [-2.9, -1.59, -1.26], "Si199": [-0.24, -3.11, -1.76], "O248": [-0.89, -0.75, -3.52], "O255": [-0.66, -1.63, 3.35], "O245": [2.0, 2.76, -1.86], "Si195": [-1.12, -0.16, 3.73], "Si203": [3.9, -0.25, -1.41], "O235": [-0.24, 2.9, -3.11], "Si205": [0.41, -0.41, -4.41], "O254": [0.14, 4.37, -0.98], "Si218": [0.82, 3.78, -2.3], "O228": [-0.85, 2.87, 3.42], "Si196": [0.53, 2.19, 3.97], "O263": [0.43, -3.77, 2.93], "O262": [1.89, 2.92, 3.43], "O244": [3.94, -1.54, -2.39], "H184": [1.46, -0.83, 4.79], "O240": [2.57, -4.39, 1.31], "O242": [4.05, -0.86, 3.23], "Si197": [-0.72, 5.48, -0.24], "O252": [-0.25, 5.33, 1.31]}, "top, those over 0.1 Å from the start": {"H287": [0.0, 0.0, 0.0], "H283": [0.51, -0.96, 0.18], "N284": [-0.04, 0.87, -0.87], "Si188": [1.09, -0.45, -1.44], "H286": [0.48, 1.71, -0.65], "H285": [-0.9, 1.09, -1.35], "O276": [2.51, -0.15, -0.74], "O274": [0.79, -1.99, -1.85], "O224": [1.41, 0.03, -3.08], "Si199": [-0.24, -3.19, -1.82], "Si205": [0.42, -0.38, -4.28], "O254": [0.11, 4.25, -0.93]}, "end, those over 0.1 Å from the start": {"H287": [1.92, -1.2, 1.41], "H283": [1.38, -1.56, 1.76], "N284": [-0.04, 0.76, -0.93], "Si188": [1.1, -0.27, -1.6], "H286": [0.27, 1.59, -0.46], "H285": [-0.89, 0.39, -0.55], "O274": [0.66, -1.82, -1.47], "O224": [1.46, -0.05, -3.21], "O254": [0.1, 4.23, -0.92]}}, "run_times": ["r²SCAN relaxation in our DFT code (282 atoms): 48 s on 16 vCPUs (AMD EPYC).", "r²SCAN single point with a search for lower states in our DFT code, 4 runs (282 to 286 atoms): 100 to 194 s each on 16 vCPUs (AMD EPYC, Intel Xeon, Intel Xeon 6975P-C).", "sketches of the reaction's routes from a model of springs: 7 s on 2 vCPUs (AMD EPYC).", "searches for saddles and their ends with a learned potential, and not DFT (286 atoms): 104 s on one shared H100.", "r²SCAN single point in our DFT code, 2 runs (286 atoms): 30 to 60 s each on 16 vCPUs (AMD EPYC, Intel Xeon).", "r²SCAN relaxation of a reaction's end in our DFT code, 6 runs (286 atoms): 90 to 248 s each on 16 vCPUs (AMD EPYC, Intel Xeon).", "r²SCAN elastic band in our DFT code (286 atoms): 1,644 s on 16 vCPUs (AMD EPYC).", "HSE06 relaxation in our DFT code (282 atoms): 221 s on 16 vCPUs (AMD EPYC).", "HSE06 single point with a search for lower states in our DFT code (282 atoms): 29 s on one H200.", "HSE06 relaxation of a reaction's end in our DFT code, 2 runs (286 atoms): 514 to 1,626 s each on 16 vCPUs (Intel Xeon).", "HSE06 elastic band in our DFT code (286 atoms): 4,995 s on 32 vCPUs (AMD EPYC).", "HSE06 single point with a search for lower states in our DFT code, 3 runs (286 atoms): 31 to 32 s each on one H100.", "HISS single point with a search for lower states in our DFT code, 3 runs (286 atoms): 46 s each on one H100.", "HISS single point with a search for lower states in our DFT code (282 atoms): 53 s on one H200.", "RPBE single point with a search for lower states in our DFT code, 4 runs (282 to 286 atoms): 92 to 236 s each on 16 vCPUs (AMD EPYC, Intel Xeon).", "r²SCAN+rVV10 single point with a search for lower states in our DFT code, 4 runs (282 to 286 atoms): 80 to 393 s each on 16 vCPUs (AMD EPYC, AMD EPYC 9R45, Intel Xeon).", "r²SCAN displacements of hydrogen in our DFT code, 3 runs (286 atoms): 380 to 617 s each on 16 vCPUs (Intel Xeon)."]}